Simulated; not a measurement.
{"formula": "BaGeF6", "space_group": "R-3m", "property": "point defect", "of": {"defect": "F vacancy"}, "method": {"name": "HSE06 supercell at one k-point, with the atoms held where r²SCAN left them after a search in PBEsol, and corrected for its size", "program": "VASP 6.6.1, with our DFT code for the band gap and the permittivities, and pydefect 0.10.1 for the correction", "known_error": "Seven anion vacancies' levels were 0.5 eV from measured ones on average."}, "notes": ["Charges from +1 to −1 were calculated, in a supercell of 64 atoms whose images lie 9.7 Å apart. There, at one mean-value k-point, away from Γ, VASP relaxed five defect structures with PBEsol, and then, with r²SCAN, the best at each charge that the defect held. A relaxation stops, often at its first step in the second functional, once it is predicted to gain under 4 meV more in the first or 8 meV in the second, and that gain is counted. One that runs out of steps may have up to 50 meV left. The size correction (after Kumagai and Oba) uses a static permittivity of 7.4 to 7.7 by axis.", "The remaining notes are on the crystal's structure and ground state.", "The gap of a halide in r²SCAN is typically 25 to 35% too narrow, by our tests."], "caution": "Some of these results are doubtful; see the notes after them.", "structure": {"cell": {"a": 7.341, "c": 7.107}, "sites": [["Ba", "3a", 0, 0, 0], ["Ge", "3b", 0, 0, 0.5], ["F", "18h", 0.1137, 0.8863, 0.6515]], "relaxed_in": "r²SCAN", "starting_structure": "a measured one from the Crystallography Open Database"}, "values": {"host_band_gap_eV": 8.56, "stable_charges": [1, 0, -1], "transition_levels": [{"charges": "+1/0", "above_valence_band_eV": 5.5, "below_conduction_band_eV": 3.06}, {"charges": "0/-1", "above_valence_band_eV": 5.67, "below_conduction_band_eV": 2.9}]}, "ground_state": {"method": "r²SCAN", "program": "our DFT code", "energy_above_hull_meV_per_atom": 0, "magnetic_order": "none"}, "notes_on_the_results": {"notes": ["VASP then ran HSE06 on three of the defect's structures and on the perfect cell, with the atoms held. Those are the states that were stable in r²SCAN or might become so, and the hybrid hasn't tested any other charge. The valence-band top is the perfect cell's highest level, moved by r²SCAN's step from its k-point to the true top, and the gap of 8.6 eV is HSE06's by our DFT code.", "As the Fermi level rises through the gap, the defect's charge goes from +1 to 0, then −1. (+1/0) lies 5.50 eV above the valence-band top and 3.06 eV below the conduction-band bottom. (0/−1) lies 5.67 eV above the valence-band top and 2.90 eV below the conduction-band bottom.", "Counting from the valence-band top, the study from r²SCAN's energies, in the same gap, has (+1/0) at 5.37 eV; (0/−1) at 5.69 eV.", "At a charge of +1, its nearest Ge (at first 1.80 Å away) moves about 0.2 Å outwards. At a charge of 0, with one unpaired electron and 51% of the atoms' spin on one Ge, its nearest Ge (at first 1.80 Å away) moves about 0.1 Å inwards. At a charge of −1, its nearest Ge (at first 1.80 Å away) moves about 0.3 Å inwards.", "The charge 0 is stable by only 0.08 eV, which is within this method's error, so it may not be stable at all. HSE06 often makes so wide a gap too narrow, by a few tenths of an eV or, in the widest, by over 2 eV, so levels may lie further from one edge or both than is given, and one just inside the true gap may be missed."]}, "run_times": {"this_property": ["Our DFT code, r²SCAN single point (8 atoms, 100 k-points): 8 s on 4 vCPUs (AMD EPYC).", "Our DFT code, HSE06 single point (8 atoms, 54 k-points): 12 s on 16 vCPUs (AMD EPYC).", "Our DFT code, r²SCAN single point with band energies (8 atoms, 160 k-points, bands at 4 k-points): 9 s on 4 vCPUs (AMD EPYC).", "Our DFT code, r²SCAN DFPT Γ-point phonons, permittivity and Born charges with their ground state (8 atoms, 100 k-points, further k-points of its own for the field's response): 12 s on 16 vCPUs (AMD EPYC).", "pydefect, finite-size charge corrections, 6 runs: 2 to 3 s each on 4 vCPUs (AMD EPYC), summing to 15 s.", "Its runs, timed or not, include those on the perfect crystal, and the semilocal search for the defect's structures."]}}